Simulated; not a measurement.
{"formula": "Tl3Y2ScS6", "space_group": "C2/m", "property": "spin–orbit splittings at the band edges", "method": {"name": "r²SCAN with spin–orbit coupling", "program": "dft", "known_error": "In our tests on 11 semiconductors with no atom heavier than tellurium, r²SCAN's split-off energies were typically 5% under the measured ones (in Carrier and Wei, arXiv:cond-mat/0403409), while its gaps are usually too narrow, and its spin splittings have had only one test against measurement (Sakano et al., arXiv:1205.3005)."}, "notes": ["The bands, and so the gap, were made self-consistent with spin–orbit coupling, with no atom moved.", "The crystal has an inversion, which with time reversal keeps every level twofold, so no band's spins are split.", "Coordinates of k are in the reciprocal axes of the conventional cell.", "The remaining notes are on the crystal's structure and ground state.", "The gap in r²SCAN+rVV10 is typically 20 to 30% too narrow, by our tests.", "With spin–orbit coupling a gap in r²SCAN+rVV10 is usually too narrow, so it needn't be nearer the real one than the gap without."], "structure": {"cell": {"a": 6.795, "b": 11.76, "c": 7.781, "beta": 106.9}, "sites": [["Tl", "2a", 0, 0, 0], ["Tl", "4g", 0, 0.3309, 0], ["Y", "4h", 0, 0.1666, 0.5], ["Sc", "2d", 0, 0.5, 0.5], ["S", "4i", 0.246, 0, 0.6991], ["S", "8j", 0.2253, 0.3401, 0.6956]], "relaxed_in": "r²SCAN+rVV10", "starting_structure": "a calculated one from the Alexandria database"}, "values": {"r²SCAN_gap_without_the_coupling_eV": 1.52, "r²SCAN_gap_with_the_coupling_eV": 1.39, "valence_top_at": "zone-boundary point k = (0, 0, 0.5)", "conduction_bottom_at": "zone-boundary point k = (0, 1, 0)", "valence_spin_splitting_meV": 0, "valence_spin_splitting_coefficient_α_eV_Å": 0, "conduction_spin_splitting_meV": 0, "conduction_spin_splitting_coefficient_α_eV_Å": 0}, "ground_state": {"method": "r²SCAN+rVV10", "program": "dft", "energy_above_hull_meV_per_atom": 8, "magnetic_order": "none"}, "notes_on_the_results": {"notes": ["Without the coupling, neither edge is a threefold level that lies clear of the other bands, so no split-off energy is given."]}, "run_times": {"this_property": ["r²SCAN single point (12 atoms, 32 k-points): 14 s on 4 vCPUs (Intel Xeon).", "r²SCAN single point (12 atoms, 180 k-points): 11 s on 16 vCPUs (Intel Xeon).", "r²SCAN single point with band energies (12 atoms, 32 k-points, bands at 76 k-points): 14 s on 16 vCPUs (Intel Xeon).", "r²SCAN single point with band energies (12 atoms, 32 k-points, bands at 37 k-points): 22 s on 4 vCPUs (Intel Xeon).", "r²SCAN+SOC single point with band energies (12 atoms, 32 k-points, with a search for the band edges over many further k-points): 17 s on 16 vCPUs (Intel Xeon).", "Together these used 14 vCPU-minutes."]}}